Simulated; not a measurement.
{"formula": "TiV2Au", "space_group": "P4_2/mmc", "property": "magnetic ground state among collinear orders", "method": {"name": "r²SCAN", "program": "dft", "known_error": "On metals of V to Ni other than oxides and halides in our tests, it told rightly whether a magnet has a net moment or is an antiferromagnet in 82 of 96, made strong magnets' net moments 14% too large on average, and gave moments to 13 of 22 that have no magnetic order. Its competing phases and elements may have used any of our builds. Put on one zero, their energies agreed within 0.13 meV per atom in nine of ten, but about one magnetic run in fifty ended in another state."}, "notes": ["The moments are spins alone, and a site's is that within a sphere whose radius is about 0.4 of its atom's shortest bond.", "The values with spin–orbit coupling rest on a further run, with no atom moved and the spins started along c. All the others leave it out.", "Plain r²SCAN's moments in the antiferromagnetic metals that we tested were about right where the measured ones are large, but 1 to 2 μB too high where those are about 2 μB or less. Plain r²SCAN also gives moments, small or large, to many metals that have no magnetic order."], "caution": "Some of these results are doubtful; see the notes after them.", "values": {"magnetic_order": "antiferromagnetic", "kind_of_order_is_decided_in_this_method": true, "net_moment_μB_per_formula_unit": 0.0, "site_moments_μB": {"V": [1.41, -1.41]}, "with_spin_orbit": {"sizes_of_spin_moments_μB": {"V": 1.4}}, "without_it_on_the_same_k_points": {"sizes_of_spin_moments_μB": {"V": 1.41}}, "list_of_orders": [{"order": "the ground state's order (spins opposed in all of the V–V pairs at 2.46 Å, half at 3.03 Å and none at 4.96 Å)", "energy_meV_per_magnetic_atom": -87}, {"order": "spins opposed in all of the V–V pairs at 2.46 Å, half at 3.03 Å and all at 4.96 Å", "energy_meV_per_magnetic_atom": -71}, {"order": "spins opposed in all of the V–V pairs at 2.46 Å and none at 4.96 Å (1.5 μB on only half of the V)", "energy_meV_per_magnetic_atom": -53}, {"order": "spins opposed in half of the V–V pairs at 2.46 Å, all at 3.03 Å and none at 4.96 Å", "energy_meV_per_magnetic_atom": -34}, {"order": "parallel spins (0.5 μB on V)", "energy_meV_per_magnetic_atom": 0}]}, "structure": {"cell": {"a": 4.948, "c": 4.99}, "sites": [["Ti", "2e", 0, 0, 0.25], ["V", "4k", 0.249, 0.5, 0.5], ["Au", "2c", 0, 0.5, 0]], "relaxed_in": "r²SCAN", "starting_structure": "a calculated one from the Open Quantum Materials Database"}, "ground_state": {"method": "r²SCAN", "program": "dft", "energy_above_hull_meV_per_atom": 14}, "notes_on_the_results": {"notes": ["By their coarse meshes of k-points, the list's energies can be several meV off.", "Spins are opposed in all of the V–V pairs at 2.46 Å and in all at 2.48 Å. The spins form alternating (110) layers, 1.8 Å apart.", "This is the lowest state found from 13 collinear starts. The list's distances and energies, per V, are from rougher runs with fewer k-points, on the structure relaxed from parallel spins. With the two compared states relaxed and with the full k-points, this state lies 93 meV per V below parallel spins. The list leaves out further states, from −20 up."]}}